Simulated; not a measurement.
{"formula": "Na2TcBr6", "space_group": "P2_1/c", "property": "electric field gradients and quadrupole couplings", "method": {"name": "r²SCAN+rVV10", "program": "dft", "known_error": "In our tests on 74 crystals, none a known magnet or with a U, 83 quadrupole couplings lay typically 10% from the measured ones, but small ones can be far off, and in four salts with nearly degenerate d orbitals Fe's Mössbauer splittings were mostly 1.6 to 3 times too large."}, "notes": ["The gradients are for atoms at rest. Vzz is the tensor's principal value of largest size. A coupling is the size of eQVzz/h, for the isotope's tabulated quadrupole moment Q (Stone, IAEA, INDC(NDS)-0833, 2021). A site's number counts its element's sites in the structure's order.", "The gradients are those of the magnetic state, whose order, uneven filling of the orbitals or slight distortion can give a site a gradient or an asymmetry that the structure's symmetry forbids. Where it makes a site's atoms differ, the largest is given. An NQR line leaves out the hyperfine field of that order, which would split it.", "The remaining notes are on the crystal's structure and ground state.", "Without a U, the gap in r²SCAN+rVV10 of a compound with moments on an open d shell can be several times too narrow.", "r²SCAN+rVV10 can choose the wrong magnetic order, or give one to a crystal that really has none."], "caution": "Some of these results are doubtful; see the notes after them.", "structure": {"cell": {"a": 6.794, "b": 7.207, "c": 11.917, "beta": 123.25}, "sites": [["Na", "4e", 0.2979, 0.0951, 0.7599], ["Tc", "2a", 0, 0, 0], ["Br", "4e", 0.1189, 0.025, 0.2406], ["Br", "4e", 0.2303, 0.7023, 0.0547], ["Br", "4e", 0.3586, 0.1865, 0.057]], "relaxed_in": "r²SCAN+rVV10", "starting_structure": "a calculated one from the Alexandria database"}, "values": {"sites": {"Na": {"Vzz_1e21_V_per_m2": 0.34, "asymmetry": 0.86, "isotope": "23Na", "quadrupole_coupling_size_MHz": 0.854, "highest_NQR_line_MHz": 0.477}, "Tc": {"Vzz_1e21_V_per_m2": 0.79, "asymmetry": 0.44, "isotope": "99Tc", "quadrupole_coupling_size_MHz": 2.47, "highest_NQR_line_MHz": 0.405}, "Br1": {"Vzz_1e21_V_per_m2": 31.2, "asymmetry": 0.2, "Vzz_axis": "towards a neighbouring Tc", "isotope": "79Br", "quadrupole_coupling_size_MHz": 233, "highest_NQR_line_MHz": 117}, "Br2": {"Vzz_1e21_V_per_m2": 32.0, "asymmetry": 0.13, "Vzz_axis": "towards a neighbouring Tc", "isotope": "79Br", "quadrupole_coupling_size_MHz": 239, "highest_NQR_line_MHz": 120}, "Br3": {"Vzz_1e21_V_per_m2": 30.4, "asymmetry": 0.07, "Vzz_axis": "towards a neighbouring Tc", "isotope": "79Br", "quadrupole_coupling_size_MHz": 227, "highest_NQR_line_MHz": 114}}}, "ground_state": {"method": "r²SCAN+rVV10", "program": "dft", "energy_above_hull_meV_per_atom": 0, "magnetic_order": "antiferromagnetic"}, "notes_on_the_results": {"notes": ["By Löwdin's projections, Br1's p orbital along the axis of Vzz holds 1.62 electrons, and the two across it 1.91 each on average; Br2's p orbital along the axis of Vzz holds 1.62 electrons, and the two across it 1.91 each on average; Br3's p orbital along the axis of Vzz holds 1.62 electrons, and the two across it 1.90 each on average. These counts move charge from anions to cations, so they compare only between sites with like neighbours, and to about 0.03 electron. In our tests such counts followed large changes of a gradient, but not always those of about 10%.", "Where the asymmetry is near 1, Vzz's sign and axis say little."]}, "run_times": {"this_property": ["r²SCAN+rVV10 single point with electric field gradients (18 atoms, 90 k-points, spin-polarised): 55 s on 16 vCPUs (Intel Xeon).", "r²SCAN+rVV10 single point (18 atoms, 90 k-points, spin-polarised): 72 s on 16 vCPUs (Intel Xeon).", "Together these used 34 vCPU-minutes."]}}